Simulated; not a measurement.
{"formula": "Y3Pd", "space_group": "Cmcm", "property": "plasma frequency and Fermi velocity", "method": {"name": "r²SCAN", "program": "The DFT code and BoltzTraP2 26.3.1", "known_error": "In our tests on 28 metals, its plasma frequencies missed the measured ones by 13% in the median and were mostly too high, most of all in the magnets Fe and FeSn, at 1.7 and 2.6 times the measured."}, "notes": ["BoltzTraP2 interpolated the bands from 596 irreducible k-points. The sums over the Fermi surface are at 300 K, without spin–orbit coupling. The plasma frequency is Drude's, unscreened. All electrons are taken to have one mean free path λ, which isn't calculated. Correlations that make electrons heavier are left out.", "These are the figures of the magnetic order that is given, and can change much with that order.", "The remaining notes are on the crystal's structure and ground state.", "r²SCAN can give a metal moments that are too large, or that the real one lacks, and can choose the wrong order."], "caution": "The crystal's structure or ground state is in some doubt; see the notes after the results.", "structure": {"cell": {"a": 3.736, "b": 12.371, "c": 9.72}, "sites": [["Y", "4c", 0, 0.0736, 0.25], ["Y", "8f", 0, 0.3629, 0.0656], ["Pd", "4c", 0, 0.7606, 0.25]], "relaxed_in": "r²SCAN", "starting_structure": "a calculated one from the Alexandria database"}, "values": {"plasma_frequency_eV": 1.93, "rms_fermi_velocity_1e5_m_per_s": 2.15, "resistivity_times_mean_free_path_1e-16_ohm_m2": 31.0, "lowest_plasma_frequency_eV": 1.06, "highest_plasma_frequency_eV": 2.44, "resistivity_times_mean_free_path_along_best_axis_1e-16_ohm_m2": 20.9, "resistivity_times_mean_free_path_along_worst_axis_1e-16_ohm_m2": 88.1}, "ground_state": {"method": "r²SCAN", "program": "dft", "energy_above_hull_meV_per_atom": 22, "magnetic_order": "antiferromagnetic", "kind_of_order_is_decided_in_this_method": false}, "notes_on_the_results": {"notes": ["The plasma frequency is 2.44 eV along a, 2.01 along c and 1.06 along b, with a root mean square of 1.93. On their own k-mesh, these sums have 0.87 states per eV and atom at the Fermi level.", "The resistivity times λ is 20.9 × 10⁻¹⁶ Ω m² along a, 26.6 along c and 88.1 along b, with a harmonic mean of 31.0.", "The remaining notes are on the crystal's structure and ground state.", "The crystal lies 22 meV per atom above another structure of this formula, one from the Materials Project in space group Pnma.", "The magnetic order is undecided, since the lowest states are too close to rank with confidence."]}, "run_times": {"this_property": ["r²SCAN single point with band energies, 8 runs (16 atoms, 216 k-points, spin-polarised): from 32 s (bands at 40 k-points) to 80 s (bands at 320 k-points) on 16 vCPUs (AMD EPYC), summing to 8.0 min.", "BoltzTraP2, band interpolation and Boltzmann transport, 4 runs (16 atoms, 28 bands): from 5 s (228 irreducible k-points) to 6 s (596 irreducible k-points) on 4 vCPUs (Intel Xeon), summing to 23 s.", "Together these used 2.2 vCPU-hours."]}}